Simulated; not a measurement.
{"material": "amorphous SiO₂/largely crystalline HfO₂ with an oxide layer of 50% La and 50% Ra", "family": "dipole layers between amorphous silica and largely crystalline hafnia", "design": {"dopant": "La", "codopant": "Ra", "share": 50}, "added_cations_1e14_per_cm2": {"La": 3.63, "Ra": 3.63}, "method": "Learned potentials made this structure. NEP89 quenched the two films, and PET-MAD relaxed them, and then, with every mass set to 25 u, melted the middle of the stack at 5000 K, held it at 3200 K for 4.5 ps, cooled it to 1400 K in 9 ps and then to 100 K, and relaxed it. r²SCAN at 500 eV (PAW, Γ point, dipole correction) then relaxed it for up to 12 steps, towards 0.12 eV/Å. Atoms tagged 0 stayed where the potentials put them, and those tagged 2 moved as one body. The undoped stacks' and crystalline oxides' values were calculated beforehand in the DFT code, with the same PAW files. A threshold shift is the vacuum step of a blank, which is the same stack with a layer of HfO₂, less this stack's.", "check_against_measurements": "This method missed its check: for six elements, differences between mean shifts were 0.32 V off, where 0.25 was allowed and predicting no change gives 0.44. That supports a large change's direction, and not its size. The other quantities are unchecked. No measured shift was compared for Ra.", "limits": "There is no silicon channel, gate metal or fixed charge, and the layer was put at the interface by hand. The potentials have no explicit long-range electrostatics. PET-MAD's energies favour large dipoles more than r²SCAN's do, so it probably exaggerates differences between layers. The slab's free faces can set its gap. The melt's height is fixed by an assumed volume for each oxide, which the added thickness mostly repeats.", "note": "This is one small glass. Its step scatters from glass to glass by 0.6 to 1.2 V, depending on the layer, so only the mean of many is a prediction. A state's shares are as the DFT code divides it among the atoms, and another division would give other shares.", "zero_of_the_shifts": "The blank only adds HfO₂ to HfO₂, which should shift nothing, yet its vacuum step lies 0.26 ± 0.05 V from that of the stack with no layer, for an unknown cause. So the zero of these shifts is unsure by about that much, and those from the blank were mostly more negative than the measured ones.", "threshold_shift_of_all_cells_V": {"mean": -1.103, "standard_error": 0.084, "cells": 127, "mean_from_the_stack_with_no_layer": -0.842}, "r2SCAN": {"vacuum_step_hafnia_less_silica_eV": -1.449, "slab_gap_eV": 2.6, "highest_filled_state_shares": {"Si": 0.69, "O": 0.31, "Hf": 0.0, "Ra": 0.0, "La": 0.0}, "lowest_empty_state_shares": {"Si": 0.0, "O": 0.56, "Hf": 0.31, "Ra": 0.05, "La": 0.08}, "threshold_shift_V": 0.045, "largest_force_left_eV_per_angstrom": 0.552, "dopants": {"La": {"effective_coordination_number": 5.02, "oxygen_bond_angstrom": 2.415, "share_of_its_oxygens_on_Si": 0.5, "share_of_its_oxygens_on_Hf": 0.5}, "Ra": {"effective_coordination_number": 6.07, "oxygen_bond_angstrom": 2.8, "share_of_its_oxygens_on_Si": 0.08, "share_of_its_oxygens_on_Hf": 0.92}}, "Si_O_Si_bridges": 43, "oxygens_on_one_Si": 8, "O_O_bonds": 1}, "structure_from_the_learned_potentials": {"cell_angstrom": [10.5, 10.5, 30.0], "elements": "Si O Si O O Si Si O Si O O O O Si O Si O O O O Si O Si O O Si Si Si O O O O Si O O Si O O O Si O O O Si O Si O O O O O O O Si Si O O O O O O O Si Si Si O Si O O Si O O O Hf O O O Hf Hf O Hf O O O O O O O O O O Hf O O O Hf O O O Hf O O O O O Hf O O O Hf O Hf O Hf Hf O Hf O O O O O Hf Hf O Hf Hf O O O Hf O Hf Hf O O Hf O O O Hf O Hf Hf O O O O O Ra O Ra Ra O O Ra O La La La La O", "tags": "000011000110111111111010000111101010110101001101010011001110000000001100122111212212122122211111112122112221221221221211122211112212211221222111111111111111111111", "positions_angstrom": [[4.75, 7.036, 8.752], [2.42, 5.132, 6.006], [0.911, 1.338, 6.271], [9.968, 1.146, 5.502], [8.327, 0.737, 12.045], [7.373, 5.714, 9.395], [4.015, 5.354, 6.384], [6.361, 6.863, 8.962], [9.177, 10.267, 5.935], [8.838, 8.039, 12.618], [5.984, 4.281, 17.071], [8.077, 5.046, 8.105], [3.385, 1.134, 12.159], [7.251, 0.063, 11.033], [6.441, 4.629, 10.163], [9.823, 9.066, 13.439], [2.263, 4.175, 10.833], [8.942, 9.898, 14.522], [4.568, 0.946, 9.653], [0.587, 8.305, 14.024], [1.431, 4.6, 9.546], [4.184, 5.686, 7.993], [4.643, 7.344, 11.828], [8.884, 2.545, 8.217], [4.571, 6.675, 5.596], [6.017, 2.934, 6.359], [1.333, 4.062, 6.6], [5.306, 5.12, 13.661], [2.689, 3.944, 16.764], [4.414, 5.855, 12.493], [5.803, 0.009, 11.751], [9.097, 10.41, 7.575], [9.838, 3.781, 11.365], [2.568, 8.235, 5.615], [8.523, 4.855, 15.997], [8.727, 3.839, 7.244], [0.116, 10.182, 12.422], [7.146, 1.051, 9.741], [7.56, 3.459, 6.154], [7.804, 7.744, 11.406], [10.188, 4.301, 6.607], [6.613, 4.363, 12.907], [1.618, 2.688, 5.765], [0.97, 7.788, 8.968], [1.296, 6.19, 9.122], [9.89, 0.844, 11.575], [4.386, 8.223, 7.692], [0.004, 2.315, 11.94], [6.209, 0.022, 7.611], [7.771, 9.124, 10.537], [0.701, 8.116, 7.433], [10.209, 9.089, 5.415], [10.356, 4.156, 9.9], [4.706, 1.141, 11.283], [6.171, 10.5, 5.981], [0.667, 1.459, 7.871], [8.332, 6.484, 10.486], [5.52, 2.567, 11.473], [4.176, 7.307, 10.237], [5.818, 1.536, 5.52], [7.659, 10.104, 5.405], [1.819, 3.884, 8.121], [4.148, 8.184, 6.069], [5.887, 1.155, 8.721], [1.2, 8.951, 6.129], [4.926, 4.071, 5.967], [9.696, 1.158, 8.461], [5.078, 9.391, 5.48], [9.918, 0.688, 9.98], [6.677, 3.684, 11.433], [1.77, 10.483, 6.141], [5.759, 2.565, 7.93], [7.034, 7.74, 20.881], [4.374, 2.452, 24.171], [0.374, 9.455, 22.582], [2.418, 4.392, 20.983], [0.605, 3.375, 14.743], [2.42, 9.456, 20.282], [7.04, 7.701, 23.068], [4.614, 6.629, 16.866], [4.376, 5.95, 24.169], [3.231, 0.702, 24.592], [0.594, 0.285, 16.11], [5.673, 7.7, 24.54], [4.251, 3.2, 19.246], [0.376, 5.954, 22.582], [5.624, 9.454, 22.584], [2.796, 9.4, 18.347], [0.421, 4.201, 24.537], [8.15, 2.451, 22.779], [8.152, 5.952, 22.777], [4.11, 8.563, 17.079], [4.577, 9.734, 15.617], [4.292, 4.017, 14.238], [2.194, 1.652, 18.087], [3.362, 6.215, 20.598], [2.63, 5.968, 18.791], [6.957, 0.591, 20.933], [8.48, 4.202, 24.59], [7.847, 3.445, 17.385], [5.621, 2.453, 22.583], [3.232, 7.702, 24.592], [9.738, 2.403, 17.035], [4.155, 8.216, 20.551], [0.371, 2.45, 22.579], [9.626, 2.45, 24.167], [3.23, 4.202, 24.595], [5.085, 5.783, 19.545], [5.672, 4.201, 24.54], [9.628, 9.451, 24.17], [9.128, 9.883, 17.643], [9.625, 5.95, 24.167], [0.424, 0.703, 24.539], [4.102, 4.876, 17.784], [1.789, 4.202, 23.066], [2.902, 9.453, 22.78], [2.242, 2.556, 19.856], [5.624, 5.951, 22.583], [6.101, 6.125, 14.62], [5.754, 8.988, 18.32], [7.93, 5.39, 18.672], [8.482, 0.704, 24.594], [4.376, 9.452, 24.169], [7.039, 0.702, 23.069], [7.526, 2.034, 15.863], [5.757, 9.402, 20.268], [6.852, 5.826, 20.258], [6.897, 3.991, 20.979], [2.899, 2.453, 22.781], [2.903, 5.951, 22.78], [5.741, 2.219, 20.332], [5.672, 0.703, 24.541], [1.788, 0.701, 23.065], [0.739, 9.105, 17.474], [1.84, 0.825, 20.92], [8.151, 9.452, 22.786], [1.791, 7.702, 23.066], [4.496, 0.548, 20.149], [8.482, 7.699, 24.594], [0.423, 7.703, 24.538], [7.038, 4.202, 23.066], [7.025, 2.242, 18.784], [1.376, 2.292, 16.35], [9.075, 0.562, 16.165], [10.056, 4.766, 12.589], [6.286, 7.498, 11.889], [2.662, 1.59, 14.959], [3.789, 8.393, 12.657], [0.572, 9.348, 19.461], [9.549, 0.989, 20.052], [8.262, 3.298, 11.35], [4.84, 1.645, 16.504], [0.033, 5.789, 19.578], [0.021, 7.299, 17.295], [1.828, 7.555, 20.975], [1.218, 6.19, 15.329], [2.279, 8.408, 16.11], [2.471, 3.192, 12.987], [7.019, 6.57, 16.508], [8.877, 3.551, 14.213], [2.661, 9.781, 14.063], [0.446, 3.197, 19.577]]}, "structure_after_r2SCAN": {"cell_angstrom": [10.5, 10.5, 30.0], "elements": "Si O Si O O Si Si O Si O O O O Si O Si O O O O Si O Si O O Si Si Si O O O O Si O O Si O O O Si O O O Si O Si O O O O O O O Si Si O O O O O O O Si Si Si O Si O O Si O O O Hf O O O Hf Hf O Hf O O O O O O O O O O Hf O O O Hf O O O Hf O O O O O Hf O O O Hf O Hf O Hf Hf O Hf O O O O O Hf Hf O Hf Hf O O O Hf O Hf Hf O O Hf O O O Hf O Hf Hf O O O O O Ra O Ra Ra O O Ra O La La La La O", "tags": "000011000110111111111010000111101010110101001101010011001110000000001100122111212212122122211111112122112221221221221211122211112212211221222111111111111111111111", "positions_angstrom": [[4.75, 7.036, 8.752], [2.42, 5.132, 6.006], [0.911, 1.338, 6.271], [9.968, 1.146, 5.502], [8.354, 0.75, 12.028], [7.384, 5.719, 9.391], [4.015, 5.354, 6.384], [6.361, 6.863, 8.962], [9.177, 10.267, 5.935], [8.85, 8.001, 12.603], [5.972, 4.042, 17.108], [8.077, 5.046, 8.105], [3.459, 1.203, 12.196], [7.276, 0.075, 11.017], [6.495, 4.605, 10.173], [9.825, 9.014, 13.441], [2.305, 4.161, 10.795], [8.932, 9.87, 14.5], [4.585, 0.976, 9.681], [0.558, 8.252, 14.08], [1.455, 4.614, 9.532], [4.184, 5.686, 7.993], [4.657, 7.438, 11.806], [8.884, 2.545, 8.217], [4.571, 6.675, 5.596], [6.017, 2.934, 6.359], [1.333, 4.062, 6.6], [5.259, 5.216, 13.638], [2.777, 3.619, 16.806], [4.386, 5.972, 12.491], [5.844, 0.021, 11.767], [9.097, 10.41, 7.575], [9.958, 3.752, 11.398], [2.568, 8.235, 5.615], [8.504, 4.817, 16.178], [8.727, 3.839, 7.244], [0.118, 10.125, 12.422], [7.164, 1.054, 9.725], [7.56, 3.459, 6.154], [7.814, 7.755, 11.384], [10.188, 4.301, 6.607], [6.575, 4.448, 12.929], [1.618, 2.688, 5.765], [0.97, 7.788, 8.968], [1.326, 6.202, 9.114], [9.911, 0.783, 11.554], [4.386, 8.223, 7.692], [0.073, 2.243, 11.876], [6.209, 0.022, 7.611], [7.788, 9.134, 10.524], [0.701, 8.116, 7.433], [10.209, 9.089, 5.415], [10.384, 4.176, 9.922], [4.764, 1.168, 11.3], [6.171, 10.5, 5.981], [0.667, 1.459, 7.871], [8.345, 6.491, 10.475], [5.644, 2.551, 11.544], [4.181, 7.346, 10.226], [5.818, 1.536, 5.52], [7.659, 10.104, 5.405], [1.819, 3.884, 8.121], [4.148, 8.184, 6.069], [5.887, 1.155, 8.721], [1.2, 8.951, 6.129], [4.926, 4.071, 5.967], [9.696, 1.158, 8.461], [5.078, 9.391, 5.48], [9.922, 0.642, 9.962], [6.737, 3.722, 11.479], [1.77, 10.483, 6.141], [5.759, 2.565, 7.93], [6.907, 7.341, 20.958], [4.223, 1.96, 24.235], [0.223, 8.964, 22.646], [2.17, 3.844, 20.995], [0.448, 3.24, 14.963], [2.234, 8.957, 20.354], [6.889, 7.21, 23.132], [4.432, 6.412, 16.963], [4.226, 5.459, 24.234], [3.08, 0.211, 24.657], [0.66, 0.177, 16.034], [5.522, 7.209, 24.604], [4.325, 2.84, 19.345], [0.225, 5.462, 22.646], [5.473, 8.963, 22.648], [2.742, 9.119, 18.45], [0.27, 3.71, 24.601], [7.999, 1.96, 22.843], [8.001, 5.46, 22.841], [4.072, 8.439, 17.124], [4.535, 9.698, 15.728], [4.197, 4.133, 14.184], [1.866, 1.322, 18.238], [3.356, 5.862, 20.668], [2.605, 5.541, 18.944], [6.901, 0.118, 20.955], [8.329, 3.71, 24.654], [7.935, 3.266, 17.465], [5.47, 1.961, 22.648], [3.081, 7.211, 24.656], [9.747, 2.231, 17.38], [4.036, 7.809, 20.56], [0.22, 1.959, 22.644], [9.475, 1.959, 24.231], [3.079, 3.711, 24.659], [5.082, 5.406, 19.628], [5.521, 3.709, 24.604], [9.477, 8.959, 24.235], [9.202, 9.739, 17.563], [9.474, 5.459, 24.232], [0.273, 0.211, 24.603], [4.13, 4.587, 17.828], [1.638, 3.71, 23.13], [2.751, 8.961, 22.844], [2.656, 1.804, 19.886], [5.473, 5.46, 22.647], [6.034, 6.137, 14.694], [5.773, 8.528, 18.406], [7.918, 5.04, 18.838], [8.331, 0.212, 24.659], [4.225, 8.961, 24.233], [6.888, 0.21, 23.133], [7.783, 2.068, 15.748], [5.668, 8.999, 20.323], [6.824, 5.41, 20.404], [6.806, 3.548, 21.062], [2.748, 1.961, 22.846], [2.752, 5.459, 22.844], [5.879, 1.823, 20.305], [5.521, 0.212, 24.606], [1.638, 0.21, 23.129], [0.746, 8.948, 17.415], [1.758, 0.312, 20.989], [8.0, 8.961, 22.85], [1.64, 7.21, 23.13], [4.424, 0.251, 20.152], [8.331, 7.208, 24.658], [0.272, 7.212, 24.602], [6.887, 3.71, 23.13], [7.134, 1.962, 18.824], [1.428, 2.152, 16.334], [9.18, 0.505, 16.148], [10.412, 4.64, 12.638], [6.306, 7.511, 11.887], [2.602, 1.556, 14.846], [3.843, 8.529, 12.609], [0.469, 8.846, 19.45], [9.564, 0.708, 20.034], [8.349, 3.422, 11.522], [5.125, 1.717, 15.547], [-0.031, 5.866, 19.447], [0.101, 7.165, 17.179], [1.739, 7.076, 21.062], [1.431, 6.027, 15.214], [2.31, 8.306, 16.098], [2.394, 3.171, 12.91], [6.884, 6.391, 16.696], [8.864, 3.737, 14.25], [2.596, 9.722, 14.112], [1.212, 3.248, 20.062]]}, "run_times": ["melt and quench of 2 cells with the learned potential PET-MAD, 64 runs (162 atoms): 2,928 to 5,736 s each on 4 vCPUs (AMD EPYC, Intel Xeon).", "r²SCAN relaxation, 128 runs (162 atoms): 255 to 2,929 s each on 16 vCPUs (AMD EPYC, Intel Xeon).", "HSE06 single point, 4 runs (162 atoms): 498 to 577 s each on 16 vCPUs (AMD EPYC)."]}